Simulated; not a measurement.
{"formula": "CaLaNi8C2", "space_group": "P6/mmm", "property": "electric field gradients and quadrupole couplings", "method": {"name": "r²SCAN", "program": "our DFT code", "known_error": "In our tests on 74 crystals, 83 quadrupole couplings of various elements lay typically 10% from the measured ones, and within 25% four times in five, though small ones can be far off."}, "notes": ["The gradients are for atoms at rest. Vzz is the tensor's principal value of largest size. A coupling is the size of eQVzz/h, for the isotope's tabulated quadrupole moment Q (Stone, IAEA, INDC(NDS)-0833, 2021). A site's number counts its element's sites in the structure's order."], "caution": "Some of these results are doubtful; see the notes after them.", "structure": {"cell": {"a": 5.036, "c": 6.709}, "sites": [["Ca", "1a", 0, 0, 0], ["La", "1b", 0, 0, 0.5], ["Ni", "2d", "1/3", "2/3", 0.5], ["Ni", "6i", 0.5, 0, 0.1914], ["C", "2c", "1/3", "2/3", 0]], "relaxed_in": "r²SCAN", "starting_structure": "a calculated one, made by putting other elements into a structure from the Materials Project or the Crystallography Open Database and relaxing it with the learned potential PET-OMat"}, "values": {"sites": {"Ca": {"Vzz_1e21_V_per_m2": 3.9, "asymmetry": 0.0, "isotope": "43Ca", "quadrupole_coupling_size_MHz": 3.85, "highest_NQR_line_MHz": 0.824}, "La": {"Vzz_1e21_V_per_m2": 9.55, "asymmetry": 0.0, "Vzz_axis": "along c", "isotope": "139La", "quadrupole_coupling_size_MHz": 47.6, "highest_NQR_line_MHz": 10.2}, "Ni1": {"Vzz_1e21_V_per_m2": -2.48, "asymmetry": 0.0, "isotope": "61Ni", "quadrupole_coupling_size_MHz": 9.72, "highest_NQR_line_MHz": 4.86}, "Ni2": {"Vzz_1e21_V_per_m2": 2.13, "asymmetry": 0.24, "isotope": "61Ni", "quadrupole_coupling_size_MHz": 8.33, "highest_NQR_line_MHz": 4.2}, "C": {"Vzz_1e21_V_per_m2": 0.04, "asymmetry": 0.0}}}, "ground_state": {"method": "r²SCAN", "program": "our DFT code", "energy_above_hull_meV_per_atom": 14, "magnetic_order": "none"}, "notes_on_the_results": {"notes": ["The gradient at Ni1 and Ni2 is less sure than the known error says. In our repeats of gradients over 0.3 × 10²¹ V/m² that passed our other checks, our DFT code's and VASP's sizes differed by over a quarter at 17 of 48 sites of Ni and 12 of 44 of Ir, against 4% of all others.", "At Ca, Ni1, Ni2 and C, a coarser mesh of k-points may change the gradient by up to a quarter, or by 0.04 × 10²¹ V/m² where it is small."]}, "run_times": {"this_property": ["Our DFT code, r²SCAN single point with electric field gradients (12 atoms, 1,690 k-points): 13 s on 16 vCPUs (AMD EPYC).", "Our DFT code, r²SCAN single point with electric field gradients (12 atoms, 800 k-points): 27 s on 4 vCPUs (AMD EPYC).", "Together these used 5.3 vCPU-minutes."]}}